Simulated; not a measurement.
{"formula": "C23H30O9", "space_group": "P1", "property": "Bader charges", "method": {"name": "r²SCAN+rVV10, with Bader's analysis of the density", "program": "our DFT code", "known_error": "In our tests on over 100 crystals, our DFT code's and VASP's mean charges of an element differed by 0.01 e in the median, and by about 0.3 e at most, in perchlorates, where our DFT code's match a calculation with all the electrons."}, "notes": ["Sites are numbered by element in the order of the structure's list, and are given only where an element's atoms differ by 0.05 e or more.", "A Bader charge is not an oxidation state: in a salt it's usually smaller, and in an alloy it also counts how the atoms share the space.", "Our own script averages the atoms' charges, and gives any maximum of the density on a bond between two like atoms of a non-metal or metalloid to those atoms.", "The remaining notes are on the crystal's structure and ground state.", "In a crystal of molecules, the gap in r²SCAN+rVV10 was typically 35 to 45% narrower than by G₀W₀ in our tests."], "caution": "The crystal's structure or ground state is in some doubt; see the notes after the results.", "values": {"mean_charges_e": {"C": 0.38, "H": 0.06, "O": -1.16}, "charges_of_unlike_sites_e": {"C1": -0.03, "C2": -0.01, "C3": -0.02, "C4": -0.05, "C5": -0.05, "C6": -0.02, "C7": -0.05, "C8": 1.61, "C9": -0.02, "C10": 1.61, "C11": 0.44, "C12": -0.05, "C13": 0.42, "C14": -0.03, "C15": 0.02, "C16": 1.61, "C17": 0.41, "C18": 0.46, "C19": 0.45, "C20": 0.38, "C21": -0.03, "C22": -0.05, "C23": 1.62, "H1": 0.02, "H2": 0.01, "H3": 0.08, "H4": 0.05, "H5": 0.08, "H6": 0.05, "H7": 0.08, "H8": 0.1, "H9": 0.03, "H10": 0.05, "H11": 0.03, "H12": 0.03, "H13": 0.06, "H14": 0.09, "H15": 0.07, "H16": 0.12, "H17": 0.09, "H18": 0.08, "H19": 0.08, "H20": 0.05, "H21": 0.07, "H22": 0.09, "H23": 0.07, "H24": 0.04, "H25": 0.02, "H26": 0.07, "H27": 0.02, "H28": 0.02, "H29": 0.03, "H30": 0.12, "O1": -1.24, "O2": -1.23, "O3": -1.12, "O4": -1.24, "O5": -1.13, "O6": -1.24, "O7": -1.13, "O8": -0.98, "O9": -1.12}, "mean_basin_volumes_Å3": {"C": 8.5, "H": 6.4, "O": 15.9}}, "structure": {"cell": {"a": 8.073, "b": 8.246, "c": 9.524, "alpha": 68.88, "beta": 76, "gamma": 69.11}, "sites": [["C", "1a", 0, 0, 0], ["C", "1a", -0.0357, 0.8465, 0.7129], ["C", "1a", 0.0025, 0.3354, 0.1699], ["C", "1a", 0.124, 0.6295, 0.3057], ["C", "1a", 0.1614, 0.7598, 0.7056], ["C", "1a", 0.1994, 0.2695, 0.1235], ["C", "1a", 0.2411, 0.5919, 0.6939], ["C", "1a", 0.2495, 0.4762, 0.406], ["C", "1a", 0.4335, 0.502, 0.6712], ["C", "1a", 0.4962, 0.824, 0.9388], ["C", "1a", 0.4845, 0.4132, 0.547], ["C", "1a", 0.5116, 1.0127, 0.8728], ["C", "1a", 0.5059, 0.5613, 0.8848], ["C", "1a", 0.5181, 0.9383, 0.3994], ["C", "1a", 0.555, 0.4908, 0.7519], ["C", "1a", 0.6028, 0.0867, 0.3177], ["C", "1a", 0.6772, 0.3778, 0.478], ["C", "1a", 0.7271, 0.2899, 0.3517], ["C", "1a", 0.7509, 0.4039, 0.716], ["C", "1a", 0.809, 0.3695, 0.5642], ["C", "1a", 0.909, 0.5162, 0.0682], ["C", "1a", 0.9214, 0.2375, 0.2937], ["C", "1a", 0.9666, 0.1735, 0.8718], ["H", "1a", 0.0014, 0.1076, 0.3609], ["H", "1a", -0.0186, 0.6138, 0.0486], ["H", "1a", 0.0478, 1.0217, 0.0875], ["H", "1a", 0.1069, 0.8949, 0.9594], ["H", "1a", 0.0192, 0.5845, 0.2927], ["H", "1a", 0.0658, 0.741, 0.356], ["H", "1a", 0.1575, 0.5163, 0.6885], ["H", "1a", 0.2005, 0.6808, 0.1973], ["H", "1a", 0.2276, 0.2878, 0.0015], ["H", "1a", 0.2428, 0.8414, 0.7039], ["H", "1a", 0.2584, 0.1268, 0.184], ["H", "1a", 0.2683, 0.3487, 0.1458], ["H", "1a", 0.3662, 0.5757, 0.9326], ["H", "1a", 0.3786, 0.1044, 0.8465], ["H", "1a", 0.3798, 1.0037, 0.4395], ["H", "1a", 0.4501, 0.2855, 0.5893], ["H", "1a", 0.5506, 0.0505, 0.9556], ["H", "1a", 0.5187, 0.8666, 0.3231], ["H", "1a", 0.5896, 0.4725, 0.9741], ["H", "1a", 0.6041, 1.0272, 0.7681], ["H", "1a", 0.5828, 0.8434, 0.4981], ["H", "1a", 0.6486, 0.3849, 0.2604], ["H", "1a", 0.8265, 0.4877, 0.7223], ["H", "1a", 0.7709, 0.5736, 0.1122], ["H", "1a", 0.9141, 0.5045, -0.0439], ["H", "1a", 0.8803, 0.957, 0.0476], ["H", "1a", 0.8972, 0.7609, 0.6982], ["H", "1a", 0.9312, 0.978, 0.6248], ["H", "1a", 0.9051, 0.8743, 0.821], ["H", "1a", 0.9483, 0.2918, 0.5435], ["O", "1a", 0.0758, 0.255, 0.8076], ["O", "1a", 0.2414, 0.3218, 0.463], ["O", "1a", 0.3765, 0.5336, 0.4273], ["O", "1a", 0.4498, 0.7534, 0.0714], ["O", "1a", 0.5337, 0.7404, 0.8317], ["O", "1a", 0.6127, 0.1648, 0.1827], ["O", "1a", 0.6646, 0.1303, 0.4155], ["O", "1a", 0.7481, 0.5269, 0.4398], ["O", "1a", 0.8001, 0.2305, 0.8348]], "relaxed_in": "r²SCAN+rVV10", "starting_structure": "a measured one from the Crystallography Open Database"}, "ground_state": {"method": "r²SCAN+rVV10", "program": "our DFT code", "energy_above_hull_meV_per_atom": 208, "magnetic_order": "none"}, "notes_on_the_results": {"notes": ["The basins leave out 3% of the cell, where the density is under 0.001 electrons per bohr³.", "The remaining notes are on the crystal's structure and ground state.", "The crystal's relaxation moved far from the starting structure.", "Its volume ends 12% smaller and its cell's c ends 7% shorter than in the measured structure from which it began. The calculation leaves out thermal and zero-point expansion."]}, "run_times": {"this_property": ["Our DFT code, r²SCAN+rVV10 single point with Bader charges (62 atoms, 80 k-points): 55 s on 16 vCPUs (AMD EPYC)."]}}